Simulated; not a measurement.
{"formula": "Eu3Al2As4", "space_group": "C2/c", "property": "surface energy and work function", "of": {"face": "(1 0 -1)", "termination": "Al, with EuAs at 0.15 Å beneath it as cut"}, "method": {"name": "r²SCAN+rVV10 on a slab", "program": "dft", "known_error": "In our r²SCAN tests on four faces of Fe and Ni, work functions were 0.25 to 1.0 eV too low, and Fe's mean surface energy matched measurement; other magnets' are untested."}, "notes": ["The slab was started in the crystal's magnetic order, and no other was tried at the face.", "The surface stress is rough: in our test on one face of a metal, it went from 0.8 to 1.9 N/m with the mesh and the thickness.", "The moments are sizes, for each element's outermost atoms, however deep those lie. Each is within a sphere whose radius is about 0.4 of its atom's shortest bond, so a change in that bond at the face changes the value by that alone.", "The cut breaks 10.5 Eu–As (2.98 to 3.41 Å), 2.6 Al–As (2.45 Å) and 2.6 Eu–Eu (3.75 Å) bonds per nm², for the two new faces together.", "The slab is bare and stoichiometric. A learned potential (PET-OMat) chose its cut and starting positions, from which r²SCAN+rVV10 relaxed it, with its middle held. A reconstruction may have been missed, and no other thickness was tried.", "The remaining notes are on the crystal's structure and ground state.", "r²SCAN can make the volume of a compound of divalent Eu 5% too small."], "caution": "The crystal's structure or ground state is in some doubt; see the notes after the results.", "structure": {"cell": {"a": 13.251, "b": 10.296, "c": 6.667, "beta": 90.59}, "sites": [["Eu", "4e", 0, 0.0983, 0.25], ["Eu", "8f", 0.1204, 0.3722, 0.9689], ["Al", "8f", 0.2049, 0.1243, 0.5849], ["As", "8f", 0.1131, 0.3267, 0.4749], ["As", "8f", 0.1569, 0.0857, 0.9339]], "relaxed_in": "r²SCAN+rVV10", "starting_structure": "a calculated one from the Materials Project", "slab": {"atoms": 72, "thickness_A": 12.0, "surface_cell": {"a": 10.3, "b": 14.77, "gamma": 90.0}}}, "values": {"surface_energy_J_per_m2": 0.72, "work_function_eV": 2.98, "tensile_surface_stress_averaged_over_directions_N_per_m": 0.2, "outer_atoms_move_out_from_slab_middle_A": {"Al": -0.73}, "moment_within_spheres_of_topmost_atoms_μB": {"Eu": 6.87}, "their_moment_within_spheres_in_the_crystal_μB": {"Eu": 6.84}}, "ground_state": {"method": "r²SCAN+rVV10", "program": "dft", "energy_above_hull_meV_per_atom": 0, "magnetic_order": "ferromagnetic"}, "notes_on_the_results": {"notes": ["The slab has a gap of 0.18 eV, at whose middle the Fermi level is taken.", "The remaining notes are on the crystal's structure and ground state.", "r²SCAN puts europium's filled 4f states too high, which often closes a gap, and then makes its magnetic order unreliable. In that functional the crystal's electrons nearly fill whole bands, so the real one may well be a semiconductor.", "r²SCAN+rVV10 can choose the wrong magnetic order in a metal."]}, "run_times": {"this_property": ["The learned potential PET-OMat, first guess at the structure, which DFT may not use (18 atoms): 12 s on 4 vCPUs (AMD EPYC).", "The learned potential PET-OMat, screening and relaxations of candidate slabs, 3 runs (at most 96 atoms): from 88 s (1 face) to 5.0 min (13 faces) on 16 vCPUs (AMD EPYC), summing to 10 min.", "r²SCAN+rVV10 relaxation in a fixed cell, 4 runs (spin-polarised, cell with vacuum): from 3.6 min (72 atoms, 12 k-points, 4 steps) to 9.1 min (36 atoms, 25 k-points, 10 steps) on 16 vCPUs, summing to 21 min.", "r²SCAN+rVV10 relaxation in a fixed cell (72 atoms, 15 k-points, spin-polarised, cell with vacuum, 5 steps): 14 min on 32 vCPUs (Intel Xeon).", "r²SCAN+rVV10 single point, 9 runs (spin-polarised): from 64 s (18 atoms, 490 k-points) to 8.5 min (72 atoms, 28 k-points, cell with vacuum) on 16 vCPUs, summing to 40 min.", "r²SCAN+rVV10 single point with band energies, 3 runs (spin-polarised, cell with vacuum): from 6.0 min (36 atoms, 63 k-points, bands at 20 k-points) to 39 min (72 atoms, 28 k-points, bands at 17 k-points) on 16 vCPUs, summing to 52 min.", "Together these used 40 vCPU-hours.", "These runs were for 5 cuts of its faces together."]}}